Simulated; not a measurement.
{"material": "amorphous In₉Se₉₁", "family": "infrared chalcogenide glasses", "design": {"base": "Se", "second": "In", "second_percent": 9, "third": null, "third_percent": 0, "fourth": null, "fourth_percent": 0}, "nominal_atomic_percent": {"In": 9.0, "Se": 91.0}, "method": "One cell of this glass, which learned potentials quenched from the melt and DFT then relaxed. One cell's values scatter about the glass's. The melts were cooled under a load, which was chosen to bring six trial glasses near their measured densities. So fast a quench leaves more disorder than a real glass has, and the composition may really crystallise or unmix. VASP then calculated the cells in r²SCAN+rVV10 at one k-point, without spin. A cell counts as relaxed if no force is over 0.15 eV/Å. A learned potential proposes how the ions follow a strain or a field, and directions in which it slides are pinned. That can leave one cell's modulus a fifth too high. The moduli are Voigt's averages, an upper bound. Neighbours are counted within 0.4 Å of the sum of their covalent radii but not across four-membered rings, and their means are over the atoms. The mean bond length averages each kind of bond's median. The formation energy is from the elements' crystals and molecules, whose runs had their own cutoff and k-meshes, with no correction. The electrons' responses are plain r²SCAN's. The spectrum is of independent electrons on a finer mesh, with the empty bands raised by HSE06's shift. Tauc's line is fitted where α is 100,000 to 400,000 per cm. The index is at 1550 nm, from that spectrum alone. The index leaves out the defects' absorption, below the Tauc gap or under 0.25 eV in r²SCAN. A nearly gapless cell's index can be a fifth from the others'.", "check_against_measurements": {"summary": "Against measurements on chalcogenide films and glasses, this method's mean error, and its root-mean-square error in a change, were: density 3% low and 4% (32 cases, and 1 with no value); Young's modulus 14% low and 20% (32 cases); index 7% high and 11% (18 cases); dielectric constant κ 4% high and 24% (8 cases, and 2 with no value); Tauc gap 22% low and 29% (27 cases). Over amorphous materials of all sorts, they were 1% high and 2% for 50 bond lengths, and 1% high and 13% for 53 coordination numbers. Between like materials the Tauc gap did no better than predicting no change. There were too few cases to judge dielectric constant κ. No formation energy or thermal conductivity was compared.", "properties": {"density": {"bar": "met", "least_change_taken_as_resolved": "10%"}, "Young's modulus": {"bar": "missed, with an error in a change of 20%, against a bar of 13% and 44% for predicting no change", "least_change_taken_as_resolved": "22%"}, "refractive index": {"bar": "missed, with an error in a change of 11%, against a bar of 3.5% and 22% for predicting no change", "least_change_taken_as_resolved": "13%"}, "mean bond length": {"bar": "missed, with an error in a change of 2.7% among films, against a bar of 2% and 22% for predicting no change", "least_change_taken_as_resolved": "4%"}, "mean coordination number": {"bar": "missed, with an error in a change of 13% (15% among films), against a bar of 10% and 69% for predicting no change", "least_change_taken_as_resolved": "17%"}}, "failed": {"Tauc gap, between like materials": "an error in a change of 29%, against a bar of 9% and 24% for predicting no change"}}, "atoms_in_the_cell": {"In": 8, "Se": 90}, "density_g_per_cm3": 4.491, "youngs_modulus_gpa": 14.898, "mean_coordination": 2.286, "mean_bond_length_angstrom": 2.457, "formation_energy_ev_per_atom": -0.027, "refractive_index": 2.79, "tauc_gap_ev": 1.281, "bulk_modulus_gpa": 12.338, "shear_modulus_gpa": 5.735, "failures": ["It gave no response to a field. Its gap in r²SCAN is under 0.25 eV, which is too narrow for a finite field."], "structure_from_the_learned_potential": {"cubic_cell_side_angstrom": 14.274, "positions_angstrom": {"In": [[13.258, 5.274, 4.059], [1.736, 9.039, 12.666], [2.545, 4.947, 3.536], [0.61, 2.464, 2.177], [0.187, 6.337, 11.117], [3.657, 6.243, 11.569], [4.958, 6.164, 6.957], [1.374, 5.642, 0.122]], "Se": [[4.007, 3.577, 9.557], [13.379, 4.171, 0.665], [3.155, 1.454, 5.414], [1.806, 4.388, 12.003], [9.728, 3.844, 14.023], [9.927, 1.991, 6.305], [14.123, 13.654, 0.202], [12.444, 6.99, 5.788], [13.765, 10.842, 2.25], [6.112, 0.498, 12.935], [11.893, 2.052, 5.082], [13.039, 2.672, 13.146], [10.971, 12.909, 7.05], [4.724, 8.727, 6.841], [1.562, 10.437, 1.243], [10.962, 10.371, 10.417], [9.401, 3.372, 9.606], [10.304, 13.344, 13.96], [7.971, 7.874, 13.599], [10.562, 2.037, 11.096], [9.029, 11.508, 7.077], [3.36, 4.149, 7.363], [4.847, 13.073, 7.564], [0.27, 4.465, 8.487], [6.8, 9.328, 7.753], [9.851, 6.835, 10.526], [1.428, 10.162, 6.646], [11.708, 13.393, 12.067], [0.743, 6.657, 2.628], [7.768, 12.977, 5.713], [8.592, 6.938, 6.241], [8.291, 13.927, 2.269], [11.478, 3.495, 3.264], [11.889, 9.831, 1.126], [13.91, 7.502, 13.354], [4.687, 14.166, 9.64], [7.373, 5.301, 7.429], [4.969, 5.742, 4.184], [5.045, 9.716, 1.727], [6.295, 3.273, 9.453], [2.865, 3.545, 1.382], [2.65, 0.14, 3.479], [5.766, 10.511, 9.563], [0.328, 2.476, 9.713], [10.201, 7.68, 12.57], [6.631, 8.497, 11.821], [0.769, 3.417, 4.738], [9.972, 5.768, 1.128], [7.944, 4.414, 12.617], [6.765, 0.864, 9.76], [14.09, 11.956, 8.505], [12.721, 11.419, 6.607], [5.798, 2.187, 2.986], [6.219, 10.992, 3.311], [2.797, 12.723, 12.439], [7.593, 11.83, 10.307], [3.473, 7.266, 13.962], [10.795, 3.7, 7.767], [3.006, 9.049, 2.639], [3.858, 10.692, 12.588], [9.707, 5.49, 4.724], [2.083, 7.872, 10.161], [10.951, 8.392, 2.676], [0.895, 13.888, 7.677], [7.213, 11.731, 12.676], [1.828, 7.929, 5.695], [0.654, 1.303, 13.323], [9.519, 13.673, 4.235], [6.176, 3.699, 4.72], [6.039, 6.521, 10.638], [7.483, 9.226, 4.29], [5.34, 13.729, 0.676], [9.236, 11.256, 13.74], [10.304, 14.053, 10.331], [3.031, 13.717, 0.324], [13.251, 9.62, 10.241], [9.781, 9.701, 4.294], [6.004, 4.165, 13.909], [10.127, 8.834, 8.976], [7.926, 1.961, 1.998], [5.226, 0.566, 6.07], [8.333, 5.491, 2.78], [4.834, 2.418, 12.816], [0.125, 7.134, 7.096], [0.178, 11.032, 11.667], [13.315, 0.364, 2.187], [12.668, 5.584, 9.474], [13.47, 1.134, 8.158], [2.572, 11.689, 5.402], [0.928, 12.971, 4.088]]}}, "structure_relaxed_by_dft": {"cubic_cell_side_angstrom": 14.371, "positions_angstrom": {"In": [[13.344, 5.324, 4.096], [1.559, 8.912, 12.835], [2.567, 5.112, 3.499], [0.634, 2.446, 2.352], [0.045, 6.111, 11.098], [3.496, 6.233, 11.566], [4.896, 6.723, 7.031], [1.326, 5.44, 0.019]], "Se": [[4.457, 3.765, 9.449], [13.451, 4.097, 0.772], [3.274, 1.564, 5.406], [1.759, 4.221, 11.885], [9.729, 3.752, 14.172], [9.811, 1.829, 6.286], [14.17, 13.712, 0.426], [12.559, 7.024, 5.883], [13.853, 11.001, 2.266], [6.063, 0.6, 12.92], [11.976, 2.022, 5.403], [12.906, 2.568, 13.401], [11.296, 13.084, 7.067], [4.918, 9.336, 6.956], [1.541, 10.379, 1.162], [10.672, 10.38, 10.819], [9.548, 2.903, 9.914], [10.078, 13.608, 14.143], [7.806, 7.959, 13.528], [11.639, 1.878, 10.292], [9.322, 11.655, 7.216], [3.322, 4.725, 7.643], [4.761, 13.217, 7.396], [14.345, 4.047, 8.287], [7.013, 9.547, 7.98], [9.86, 6.782, 10.628], [1.757, 10.487, 6.639], [11.718, 13.345, 12.472], [0.686, 6.704, 2.555], [7.966, 13.028, 5.894], [8.742, 7.146, 6.11], [8.079, 14.182, 2.5], [11.676, 3.326, 3.464], [12.055, 10.06, 1.061], [13.833, 7.273, 13.366], [4.706, 0.024, 9.462], [7.369, 6.164, 7.766], [4.943, 6.068, 4.27], [5.06, 10.459, 1.618], [6.604, 3.181, 8.64], [2.88, 3.533, 1.425], [2.646, 0.349, 3.466], [5.978, 11.013, 9.55], [0.748, 2.147, 9.434], [10.133, 7.529, 12.712], [6.675, 8.412, 11.594], [0.866, 3.567, 4.835], [9.98, 5.745, 1.091], [8.018, 4.371, 12.704], [6.83, 0.917, 9.59], [13.931, 11.588, 9.023], [12.912, 11.416, 6.906], [5.881, 2.542, 3.249], [6.253, 11.259, 3.477], [2.776, 12.685, 12.597], [7.76, 12.172, 10.496], [3.361, 7.14, 14.007], [9.749, 3.705, 7.698], [3.219, 9.173, 2.354], [3.712, 10.568, 12.754], [9.732, 5.429, 4.807], [1.843, 7.882, 10.266], [10.992, 8.53, 2.476], [1.421, 13.114, 8.358], [7.081, 11.935, 12.82], [1.788, 8.224, 5.643], [0.466, 1.22, 13.488], [9.584, 13.572, 4.169], [6.037, 4.029, 5.028], [5.904, 6.328, 10.654], [7.552, 9.397, 4.198], [5.352, 14.066, 0.605], [9.012, 11.502, 14.018], [10.98, 13.983, 10.353], [3.024, 13.767, 0.312], [13.001, 9.676, 10.884], [9.874, 9.767, 4.171], [6.049, 4.183, 13.987], [10.219, 8.868, 9.189], [8.045, 2.147, 2.333], [5.33, 0.527, 5.852], [8.403, 5.543, 2.8], [4.85, 2.584, 12.757], [0.267, 7.109, 6.996], [14.276, 11.045, 12.258], [13.319, 0.416, 2.34], [12.63, 5.042, 9.561], [0.321, 0.62, 7.631], [2.852, 11.649, 4.989], [1.094, 13.101, 4.148]]}}, "run_times": ["melt and quench on a learned NEP in LAMMPS, and an anneal on PET-MAD-S 1.6, 6 runs (97 to 104 atoms): 812 to 1,282 s each on 4 vCPUs (AMD EPYC, Intel Xeon).", "r²SCAN+rVV10 relaxation in VASP, 6 runs (97 to 104 atoms): 810 to 1,626 s each on 16 vCPUs (AMD EPYC, Intel Xeon).", "a step, with no result, 4 runs: 73 to 250 s each on 16 vCPUs (AMD EPYC, Intel Xeon).", "r²SCAN+rVV10 elastic constants in VASP, 6 runs (97 to 104 atoms): 890 to 1,780 s each on 16 vCPUs (AMD EPYC, Intel Xeon).", "HSE06 levels in VASP, 4 runs (98 to 104 atoms): 210 to 1,476 s each on 16 vCPUs (AMD EPYC, Intel Xeon).", "r²SCAN optical spectrum in VASP, 4 runs (98 to 104 atoms): 827 to 978 s each on 16 vCPUs (AMD EPYC)."]}